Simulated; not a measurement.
{"case": "F as an interstitial at the interface of NiGe(101) on Ge(111)", "method": "The results below are calculated by density functional theory, and not measured. Each follows the name of its functional. The learned potential PET-MAD relaxed 324 starting structures. From its lowest, the roomiest holes, forms found in other regions and displacements of the best, r²SCAN in our DFT code (PAW, 500 eV, Gaussian smearing of 0.1 eV) relaxed 38 to 0.02 eV/Å on a shifted 3×3 k-mesh, and gave the listed sites' values on 6×5. The slab has a dipole correction. Its two ends are held, at the distance that PET-MAD's relaxation or else the clean cell gave, unless r²SCAN's stress across it was over 0.3 GPa and so reset that. HSE06, also in our DFT code, ran on the whole cell at r²SCAN's structures. Its value is its difference from r²SCAN on 2×2, added to r²SCAN's. Taking that on 2×2 with another shift instead moves the energies and shifts that are given by up to 0.03 eV. For 2 of HSE06's sites our DFT code warned that a state with a gap or unpaired electrons might lie lower, which wasn't pursued. Band edges are the bulk crystal's in the same functional, placed in the cell by the potential at its atoms. For the lower density, only each region's lowest site, and any undistorted rival of a distorted one, were relaxed again by r²SCAN in a wider cell, with spin where they had it and values on 3×3. The meshes leave a change of under about 0.03 eV between the densities unresolved. A site has spin only where a moment is given. Nothing has spin–orbit coupling.", "check_against_measurements": "This method failed its check against measurements: r²SCAN missed 14 segregation and partition energies at silicides and germanides by 0.46 eV (root mean square), against 0.28 eV for guessing zero, though nearly all of those rest on one study each and about half weren't at equilibrium. Its shifts at the lowest site missed 22 measured changes in the effective barrier, mostly at unknown densities of dopant, by 0.26 eV, against 0.29 eV for guessing no change, and had the right sign for only 11 of the 15 that were 0.1 eV or more. No measurement tested the segregation energy from the semiconductor's interior, which site is lowest, the barriers themselves, or any value in HSE06 or at the lower density.", "numerical_checks": "In 24 cases at contacts, r²SCAN single points in VASP came within 0.08 eV of our DFT code's for one segregation energy each and any shift, and a finer k-mesh moved those by up to 0.04 eV. A longer search found no lower site for that energy but for a form of Se in Si that only a dense sheet can take. A slab thinner by a fifth moved four dopants' energies at one contact by up to 0.07 eV from the semiconductor's interior and 0.13 eV from the metal's.", "limits": "This is one ordered interface at 0 K, with one dopant atom in each cell. It has no steps, dislocations, vacancies, clusters or second phases, which can dominate a real sample, and nothing tests whether so much of the dopant would dissolve.", "interface": "Calculated figures here are r²SCAN's, unless another method is named. NiGe (MnP type, space group Pnma, with a = 5.31, b = 3.45 and c = 5.80 Å before straining) is laid with its (101) face on Ge(111), and its [1 0 −1] direction along the semiconductor's [1 0 −1]. The semiconductor has r²SCAN's own lattice, and the contact is strained to fit it, by +2.0% along that direction and +0.7% across it. That leaves it under a mean tension of 2.8 GPa, which a relaxed film lacks. That stress lowers a dopant's energy inside the contact by about 0.09 eV for each 5 Å³ that it adds, and does the opposite for one that shrinks the crystal. This orientation was picked because it fits a small cell, and needn't be the one in which a real film grows. The Ge ends in a plane of 4 Ge. The next plane has 4 Ge, and the one over it 4 Ni and 2 Ge. At the interface, 3 Ge lie off the contact's own sites, and are counted with it. The bonds from the semiconductor to the contact, up to 1.2 times the sum of the covalent radii, are 4 Ge–Ge of 2.43 to 2.53 Å. The slab has 30 Å of the semiconductor under 16 Å of the contact. The contact's far face is held on the strained crystal's sites, and is bare. Hydrogen closes every bond of the semiconductor's far face. The learned potential PET-MAD searched over where each crystal ends and how the two lie, with single atoms of Ni and Ge added or removed, and r²SCAN relaxed 10 of its lowest structures. The lowest of those was taken. Short anneals with that potential then found no lower arrangement of the same atoms, and in r²SCAN another is only 0.17 eV higher. The search may have missed a lower structure, and kept only abrupt ones, so any mixing or further reaction of the two crystals is left out. The structure wasn't compared with a measured one.", "definitions": "The segregation energy is that of the cell with F on the lowest site found at the interface, less that with it on the lowest found in one side's interior, both as an interstitial. It is negative where the dopant prefers the interface, which reaches from about 3.3 Å under the boundary to 3.7 Å over it. The boundary is the height at which Ge, below, meets NiGe. The energies in sites count from that lowest site at the interface. Every cell is neutral and has one dopant, so in an interior too the dopants form a sheet. Its carriers can pass to the other side, 1 to 2 nm away, so that reference isn't a bulk crystal's at a set Fermi level. The shift is the doped cell's barrier for electrons less the clean cell's, from the electrostatic potential at the deep atoms of each side, so that it includes any band bending in the first 1 to 2 nm. The barrier for holes changes by as much the other way. A barrier lies between the Fermi level and a band edge of bulk Ge, and is negative where the Fermi level is in that band. F was also tried in place of Ge or Ni, with DFT only where the potential put that near the lowest. Sites that replace different atoms are compared at the chemical potentials that the crystals Ge and NiGe set.", "warnings": ["HSE06 had a coarse k-mesh here, on which other contacts' shifts were up to about 0.1 eV off.", "Some of these results are doubtful; see the notes after them."], "dopant_density_in_1e14_per_cm2": 1.79, "segregation_energy_eV": {"from the interior of Ge": {"r2SCAN": -1.64, "HSE06": -1.75}, "from the interior of NiGe": {"r2SCAN": -2.78, "HSE06": -2.93}}, "electron_barrier_shift_eV": {"r2SCAN": 0.12, "HSE06": 0.17}, "lowest_site_at_the_interface": {"relaxed_in": "r2SCAN", "place": "the interface", "sort": "as an interstitial", "height_over_the_boundary_A": 0.4, "neighbours": "1 Ge at 1.87 Å"}, "partition_energy_eV": {"inside NiGe less inside Ge": {"r2SCAN": 1.14, "HSE06": 1.18}}, "barriers_eV": {"r2SCAN": {"clean": {"for electrons": 0.25, "for holes": 0.11}, "doped": {"for electrons": 0.37, "for holes": -0.01}}, "HSE06": {"clean": {"for electrons": 0.46, "for holes": 0.29}, "doped": {"for electrons": 0.63, "for holes": 0.12}}}, "at_a_lower_density_in_r2SCAN": {"dopant_density_in_1e14_per_cm2": 0.9, "segregation_energy_eV": {"from the interior of Ge": -1.53, "from the interior of NiGe": -2.92}, "electron_barrier_shift_eV": 0.08, "neighbours_at_the_interface": "1 Ge at 1.88 Å"}, "over_all_sorts_of_site_in_r2SCAN": {"lowest_sort": {"at the interface": "as an interstitial", "inside Ge": "as an interstitial", "inside NiGe": "in place of Ni"}, "segregation_energy_eV": {"from the interior of Ge": -1.64, "from the interior of NiGe": -2.39}, "electron_barrier_shift_eV": 0.12}, "sites": [{"relaxed_in": "r2SCAN", "place": "the interior of Ge", "sort": "as an interstitial", "height_over_the_boundary_A": -16.0, "neighbours": "9 Ge at 2.40 to 2.88 Å", "counts_as_the_interface": false, "energy_eV": {"r2SCAN": 1.66}, "raises_the_upper_ends_levels_against_the_lowers_by_eV": {"r2SCAN": -0.32}}, {"relaxed_in": "r2SCAN", "place": "the interior of Ge", "sort": "as an interstitial", "height_over_the_boundary_A": -13.4, "neighbours": "4 Ge at 2.36 to 2.45 Å", "counts_as_the_interface": false, "energy_eV": {"r2SCAN": 1.64, "HSE06": 1.75}, "raises_the_upper_ends_levels_against_the_lowers_by_eV": {"r2SCAN": -0.27}}, {"relaxed_in": "r2SCAN", "place": "the interface", "sort": "as an interstitial", "height_over_the_boundary_A": 0.4, "neighbours": "1 Ge at 1.87 Å", "counts_as_the_interface": true, "energy_eV": {"r2SCAN": 0.49}, "electron_barrier_shift_eV": {"r2SCAN": 0.1}}, {"relaxed_in": "r2SCAN", "place": "the interface", "sort": "as an interstitial", "height_over_the_boundary_A": 0.4, "neighbours": "1 Ge at 1.87 Å", "counts_as_the_interface": true, "energy_eV": {"r2SCAN": 0.0, "HSE06": 0.0}, "electron_barrier_shift_eV": {"r2SCAN": 0.12, "HSE06": 0.17}}, {"relaxed_in": "r2SCAN", "place": "the first atomic layer of NiGe", "sort": "in place of Ge", "height_over_the_boundary_A": 0.6, "neighbours": "1 Ge at 1.83 Å and 1 Ni at 2.17 Å", "replaces_atom": 87, "moved_off_that_site_A": 0.9, "counts_as_the_interface": true, "energy_eV": {"r2SCAN": 0.15}, "electron_barrier_shift_eV": {"r2SCAN": -0.29}}, {"relaxed_in": "r2SCAN", "place": "the interface", "sort": "as an interstitial", "height_over_the_boundary_A": 0.6, "neighbours": "1 Ge at 1.87 Å", "counts_as_the_interface": true, "energy_eV": {"r2SCAN": 0.19}, "electron_barrier_shift_eV": {"r2SCAN": 0.12}}, {"relaxed_in": "r2SCAN", "place": "the interface", "sort": "as an interstitial", "height_over_the_boundary_A": 1.1, "neighbours": "1 Ge at 1.97 Å and 1 Ni at 2.00 Å", "counts_as_the_interface": true, "energy_eV": {"r2SCAN": 0.36}, "electron_barrier_shift_eV": {"r2SCAN": -0.03}}, {"relaxed_in": "r2SCAN", "place": "the interior of NiGe", "sort": "in place of Ge", "height_over_the_boundary_A": 6.6, "neighbours": "3 Ni at 2.00 to 2.15 Å", "replaces_atom": 110, "moved_off_that_site_A": 0.8, "counts_as_the_interface": false, "energy_eV": {"r2SCAN": 2.42}}, {"relaxed_in": "r2SCAN", "place": "the interior of NiGe", "sort": "as an interstitial", "height_over_the_boundary_A": 7.5, "neighbours": "1 Ge at 1.85 Å and 2 Ni at 2.06 to 2.08 Å", "largest_move_of_another_atom_A": 0.8, "counts_as_the_interface": false, "energy_eV": {"r2SCAN": 2.86}}, {"relaxed_in": "r2SCAN", "place": "the interior of NiGe", "sort": "as an interstitial", "height_over_the_boundary_A": 7.6, "neighbours": "1 Ge at 1.84 Å and 2 Ni at 2.05 to 2.07 Å", "largest_move_of_another_atom_A": 0.8, "counts_as_the_interface": false, "energy_eV": {"r2SCAN": 2.78, "HSE06": 2.93}}, {"relaxed_in": "r2SCAN", "place": "the interior of NiGe", "sort": "in place of Ni", "height_over_the_boundary_A": 8.2, "neighbours": "1 Ge at 1.83 Å", "replaces_atom": 114, "moved_off_that_site_A": 1.0, "counts_as_the_interface": false, "energy_eV": {"r2SCAN": 2.39}}], "change_in_an_electrons_potential_energy": {"about": "In r²SCAN, with the dopant on that lowest site: the median over the other atoms in slices of 4 Å, against the deep atoms of Ge.", "height_over_the_boundary_A": [-30, -26, -21, -18, -15, -10, -6, -2, 2, 6, 10, 14, 17], "eV": [0.0, 0.0, 0.0, 0.0, 0.01, 0.02, 0.05, 0.09, -0.07, -0.1, -0.12, -0.12, -0.12]}, "structures": {"about": "Cartesian positions in Å, both relaxed in r²SCAN. The doped one has the lowest site at the interface, and began from PET-MAD's relaxed structure. Atoms count from 1.", "cell": [[0.0, 6.9508, 0.0], [-8.0261, 0.0, 0.0], [0.0, 0.0, 62.732]], "boundary_z": 39.51, "held_atoms": [1, 2, 7, 8, 13, 14, 19, 20, 25, 26, 27, 28, 125, 126, 127, 128, 129, 130, 131, 132, 145, 146, 147, 148, 149, 150, 151, 152], "clean": ["Ge -0.006 2.322 8.041", "Ge -6.026 3.480 8.822", "Ge -6.026 3.482 11.270", "Ge -4.020 4.640 12.090", "Ge -4.020 4.641 14.545", "Ge -2.014 5.799 15.365", "Ge -2.013 5.797 8.042", "Ge -0.006 0.005 8.822", "Ge -0.007 0.007 11.270", "Ge -6.026 1.164 12.090", "Ge -6.027 1.165 14.545", "Ge -4.020 2.323 15.365", "Ge -4.019 2.322 8.041", "Ge -2.013 3.480 8.822", "Ge -2.013 3.482 11.270", "Ge -0.007 4.640 12.090", "Ge -0.007 4.641 14.545", "Ge -6.027 5.799 15.365", "Ge -6.026 5.797 8.043", "Ge -4.019 0.005 8.822", "Ge -4.020 0.007 11.270", "Ge -2.013 1.164 12.090", "Ge -2.014 1.165 14.545", "Ge -0.007 2.323 15.365", "H -0.006 2.323 6.500", "H -2.013 5.798 6.501", "H -4.019 2.323 6.500", "H -6.025 5.798 6.502", "Ge -2.014 5.800 17.823", "Ge -0.008 0.007 18.643", "Ge -0.009 0.008 21.101", "Ge -6.028 1.166 21.921", "Ge -6.029 1.167 24.379", "Ge -4.024 2.325 25.202", "Ge -4.026 2.326 27.661", "Ge -2.019 3.484 28.479", "Ge -2.022 3.485 30.938", "Ge -0.024 4.648 31.765", "Ge -0.035 4.649 34.227", "Ge -6.049 5.809 35.017", "Ge -4.021 2.324 17.822", "Ge -2.015 3.482 18.642", "Ge -2.015 3.483 21.100", "Ge -0.008 4.640 21.918", "Ge -0.008 4.641 24.375", "Ge -6.029 5.799 25.196", "Ge -6.030 5.801 27.653", "Ge -4.020 6.952 28.466", "Ge -4.017 6.949 30.920", "Ge -2.023 1.163 31.747", "Ge -2.025 1.165 34.204", "Ge -8.017 2.300 34.956", "Ge -6.027 5.800 17.823", "Ge -4.021 0.007 18.643", "Ge -4.021 0.008 21.102", "Ge -2.015 1.166 21.922", "Ge -2.016 1.168 24.381", "Ge -0.009 2.325 25.202", "Ge -0.009 2.327 27.662", "Ge -6.031 3.489 28.486", "Ge -6.033 3.493 30.948", "Ge -4.021 4.641 31.777", "Ge -4.027 4.644 34.248", "Ge -2.035 5.823 35.089", "Ge -0.008 2.324 17.822", "Ge -6.027 3.482 18.642", "Ge -6.027 3.483 21.099", "Ge -4.021 4.640 21.920", "Ge -4.022 4.642 24.378", "Ge -2.013 5.799 25.195", "Ge -2.012 5.799 27.651", "Ge -0.009 0.008 28.477", "Ge -0.008 0.012 30.936", "Ge -6.013 1.166 31.733", "Ge -6.000 1.164 34.180", "Ge -4.014 2.322 35.071", "Ge -6.078 5.811 37.467", "Ge -4.112 6.954 38.382", "Ge -7.964 0.063 40.927", "Ge -7.977 2.307 37.386", "Ge -6.030 3.505 38.293", "Ge -6.641 3.555 40.667", "Ge -2.027 5.845 37.581", "Ge -8.029 0.047 38.395", "Ge -4.671 0.061 40.806", "Ge -4.017 2.326 37.555", "Ge -1.082 3.547 40.487", "Ni -2.275 0.048 42.205", "Ni -6.304 1.597 42.041", "Ni -5.006 1.842 44.483", "Ni -0.967 0.069 44.593", "Ge -3.334 0.061 44.388", "Ge -0.701 1.762 42.848", "Ge -3.906 1.905 42.314", "Ge -6.565 0.069 43.839", "Ni -6.703 0.063 46.106", "Ni -2.711 1.747 46.065", "Ge -5.125 1.802 46.818", "Ge -0.359 1.810 46.152", "Ni -2.264 3.545 42.375", "Ni -6.302 5.488 42.055", "Ni -5.013 5.233 44.486", "Ni -0.892 3.533 44.528", "Ge -3.278 3.539 44.563", "Ge -0.687 5.313 42.870", "Ge -3.919 5.167 42.320", "Ge -6.562 3.535 43.627", "Ni -6.707 3.538 46.000", "Ni -2.712 5.328 46.067", "Ge -5.127 5.274 46.819", "Ge -0.361 5.267 46.146", "Ge -1.939 3.469 38.216", "Ni -1.386 1.806 48.410", "Ni -5.403 0.063 48.461", "Ge -7.751 0.062 48.330", "Ge -2.991 0.062 47.696", "Ni -3.100 0.062 49.995", "Ni -7.123 1.804 49.917", "Ni -5.828 1.801 52.296", "Ni -1.772 0.061 52.331", "Ge -4.134 0.062 52.246", "Ge -1.509 1.803 50.728", "Ge -4.775 1.804 50.064", "Ge -7.402 0.062 51.544", "Ni -7.453 0.061 53.860", "Ni -3.458 1.799 53.819", "Ni -2.141 1.799 56.191", "Ni -6.135 0.061 56.232", "Ge -0.462 0.061 56.109", "Ge -5.868 1.799 54.613", "Ge -1.105 1.799 53.941", "Ge -3.726 0.061 55.438", "Ni -1.385 5.270 48.410", "Ni -5.388 3.538 48.443", "Ge -7.731 3.538 48.306", "Ge -2.971 3.538 47.657", "Ni -3.096 3.537 49.983", "Ni -7.122 5.270 49.917", "Ni -5.828 5.273 52.295", "Ni -1.773 3.537 52.336", "Ge -4.132 3.537 52.239", "Ge -1.509 5.271 50.727", "Ge -4.775 5.271 50.064", "Ge -7.409 3.537 51.545", "Ni -7.453 3.537 53.860", "Ni -3.458 5.274 53.819", "Ni -2.141 5.274 56.191", "Ni -6.135 3.537 56.232", "Ge -0.462 3.537 56.109", "Ge -5.868 5.274 54.613", "Ge -1.105 5.274 53.941", "Ge -3.726 3.537 55.438"], "doped": ["Ge -0.006 2.322 7.968", "Ge -6.026 3.480 8.749", "Ge -6.030 3.496 11.198", "Ge -4.024 4.655 12.018", "Ge -4.029 4.667 14.474", "Ge -2.023 5.827 15.295", "Ge -2.013 5.797 7.969", "Ge -0.006 0.005 8.749", "Ge -0.011 0.020 11.198", "Ge -6.031 1.180 12.018", "Ge -6.035 1.192 14.474", "Ge -4.029 2.351 15.294", "Ge -4.019 2.322 7.968", "Ge -2.012 3.480 8.749", "Ge -2.017 3.496 11.198", "Ge -0.011 4.655 12.018", "Ge -0.016 4.667 14.474", "Ge -6.036 5.827 15.295", "Ge -6.026 5.797 7.969", "Ge -4.019 0.005 8.749", "Ge -4.024 0.021 11.198", "Ge -2.018 1.180 12.018", "Ge -2.022 1.192 14.474", "Ge -0.016 2.351 15.295", "H -0.006 2.323 6.427", "H -2.013 5.798 6.428", "H -4.019 2.323 6.427", "H -6.025 5.798 6.428", "Ge -2.027 5.839 17.753", "Ge -0.021 0.048 18.574", "Ge -0.025 0.061 21.032", "Ge -6.045 1.220 21.853", "Ge -6.049 1.233 24.311", "Ge -4.045 2.392 25.135", "Ge -4.050 2.404 27.596", "Ge -2.042 3.566 28.408", "Ge -2.047 3.580 30.865", "Ge -0.050 4.740 31.704", "Ge -0.062 4.752 34.169", "Ge -6.070 5.904 34.957", "Ge -4.033 2.364 17.752", "Ge -2.028 3.523 18.573", "Ge -2.032 3.536 21.030", "Ge -0.025 4.694 21.850", "Ge -0.029 4.706 24.308", "Ge -6.051 5.866 25.129", "Ge -6.055 5.879 27.587", "Ge -4.045 7.032 28.401", "Ge -4.046 7.040 30.856", "Ge -2.052 1.263 31.673", "Ge -2.061 1.285 34.127", "Ge -8.049 2.402 34.902", "Ge -6.040 5.839 17.753", "Ge -4.034 0.048 18.574", "Ge -4.038 0.061 21.033", "Ge -2.032 1.221 21.854", "Ge -2.036 1.234 24.313", "Ge -0.029 2.392 25.135", "Ge -0.033 2.406 27.595", "Ge -6.055 3.568 28.421", "Ge -6.059 3.583 30.884", "Ge -4.046 4.733 31.711", "Ge -4.051 4.744 34.181", "Ge -2.063 5.951 35.003", "Ge -0.020 2.364 17.752", "Ge -6.040 3.523 18.572", "Ge -6.044 3.535 21.030", "Ge -4.039 4.695 21.852", "Ge -4.043 4.707 24.311", "Ge -2.035 5.867 25.126", "Ge -2.037 5.879 27.582", "Ge -0.035 0.087 28.411", "Ge -0.038 0.102 30.870", "Ge -6.045 1.255 31.668", "Ge -6.037 1.260 34.116", "Ge -4.060 2.422 35.009", "Ge -6.090 5.915 37.409", "Ge -4.137 7.086 38.327", "Ge -7.889 0.020 40.883", "Ge -8.021 2.438 37.337", "Ge -6.074 3.615 38.263", "Ge -6.804 3.503 40.634", "Ge -2.054 6.030 37.484", "Ge -8.031 0.155 38.327", "Ge -4.766 0.057 40.769", "Ge -4.058 2.462 37.494", "Ge -1.335 3.338 40.351", "Ni -2.286 0.002 42.231", "Ni -6.329 1.581 42.038", "Ni -5.019 1.807 44.492", "Ni -0.965 0.034 44.603", "Ge -3.337 0.036 44.391", "Ge -0.707 1.724 42.876", "Ge -3.915 1.866 42.325", "Ge -6.582 0.032 43.829", "Ni -6.688 0.043 46.108", "Ni -2.710 1.731 46.064", "Ge -5.120 1.785 46.821", "Ge -0.353 1.786 46.149", "Ni -2.272 3.533 42.397", "Ni -6.316 5.413 42.052", "Ni -5.024 5.219 44.485", "Ni -0.891 3.511 44.529", "Ge -3.294 3.520 44.558", "Ge -0.682 5.289 42.846", "Ge -3.934 5.150 42.295", "Ge -6.558 3.501 43.618", "Ni -6.703 3.516 45.997", "Ni -2.708 5.303 46.065", "Ge -5.120 5.254 46.817", "Ge -0.351 5.244 46.149", "Ge -1.999 3.684 38.055", "Ni -1.380 1.792 48.411", "Ni -5.399 0.045 48.462", "Ge -7.745 0.048 48.326", "Ge -2.983 0.044 47.692", "Ni -3.096 0.051 49.993", "Ni -7.118 1.792 49.919", "Ni -5.825 1.794 52.296", "Ni -1.771 0.056 52.331", "Ge -4.131 0.057 52.248", "Ge -1.505 1.795 50.729", "Ge -4.771 1.791 50.064", "Ge -7.399 0.053 51.545", "Ni -7.453 0.061 53.860", "Ni -3.458 1.799 53.819", "Ni -2.141 1.799 56.191", "Ni -6.135 0.061 56.232", "Ge -0.462 0.061 56.109", "Ge -5.868 1.799 54.613", "Ge -1.105 1.799 53.941", "Ge -3.726 0.061 55.438", "Ni -1.379 5.254 48.411", "Ni -5.381 3.523 48.443", "Ge -7.723 3.524 48.305", "Ge -2.965 3.520 47.657", "Ni -3.090 3.527 49.983", "Ni -7.119 5.261 49.919", "Ni -5.826 5.268 52.295", "Ni -1.771 3.531 52.337", "Ge -4.129 3.532 52.240", "Ge -1.505 5.264 50.729", "Ge -4.771 5.259 50.064", "Ge -7.405 3.529 51.546", "Ni -7.453 3.537 53.860", "Ni -3.458 5.274 53.819", "Ni -2.141 5.274 56.191", "Ni -6.135 3.537 56.232", "Ge -0.462 3.537 56.109", "Ge -5.868 5.274 54.613", "Ge -1.105 5.274 53.941", "Ge -3.726 3.537 55.438", "F -1.786 1.570 39.924"]}, "notes_on_the_results": {"warnings": ["In r²SCAN the Fermi level of the doped cell lies at or past a band edge of Ge. Carriers then limit the shift, which depends on the method's gap and the slab's thickness.", "Inside NiGe, r²SCAN puts F 0.40 eV lower in place of Ni, so the main value from there isn't counted from its lowest site."]}, "run_times": ["r²SCAN relaxation in our DFT code, 47 runs (152 to 153 atoms): 399 to 1,452 s each on 16 vCPUs (AMD EPYC).", "search of the dopant's sites with the learned potential PET-MAD (152 atoms): 1,078 s on 16 vCPUs (AMD EPYC).", "r²SCAN single point in our DFT code, 10 runs (2 to 153 atoms): 5 to 219 s each on 16 vCPUs (AMD EPYC).", "r²SCAN relaxation in our DFT code, 7 runs (153 to 305 atoms): 732 to 1,434 s each on 32 vCPUs (AMD EPYC).", "r²SCAN single point in our DFT code, 17 runs (152 to 305 atoms): 239 to 1,206 s each on 32 vCPUs (AMD EPYC).", "HSE06 single point in our DFT code, 8 runs (152 to 153 atoms): 239 to 496 s each on 32 vCPUs (AMD EPYC).", "r²SCAN band edges of a bulk crystal in our DFT code, 2 runs (2 atoms): 6 to 7 s each on 16 vCPUs (AMD EPYC).", "HSE06 band edges of a bulk crystal in our DFT code (2 atoms): 9 s on 16 vCPUs (AMD EPYC)."]}